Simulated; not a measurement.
{"property": "adsorption energy", "adsorbate": "NH3", "adsorbate_name": "ammonia", "adsorbate_formula": "H3N", "surface": "bare β-Mo₂N(001)", "series": ["Adsorption of the hydrides of C, N, O and F on bare β-Mo₂N(001), changing the element", "Adsorption of ammonia and the methylamines on bare β-Mo₂N(001), changing the number of methyl groups", "Adsorption of ammonia and the primary amines, RNH2, on bare β-Mo₂N(001), changing the group R", "Adsorption of NHx on bare β-Mo₂N(001), changing the number of H", "Adsorption of NH3 on the bare (100) faces of cubic nitrides and carbides, changing the compound"], "definition": "The energy of the slab with one adsorbate, less those of the relaxed clean slab and the free adsorbate, so that a negative one means binding. It has no zero-point, thermal or spin–orbit term.", "method": "Plane-wave PAW DFT, with a dipole correction and Gaussian smearing of 0.2 eV, extrapolated to none. r²SCAN+rVV10 relaxed the slabs at a cutoff of 570 eV with a shifted 2×2 mesh, and their energies are single points with a Γ-centred 3×3 mesh. rev-vdW-DF2, vdW-DF2 and RPBE each relaxed the lowest structure and its references again, with no search of its own (so a looser form may be lower in it) and with the slab scaled to its own lattice, at 510 eV (570 for vdW-DF2). The free adsorbate is in a box, at Γ with 0.01 eV of smearing. The DFT code's cutoffs are the middle of a smooth edge, and its single points have its search for lower electronic states. The slab's runs have no spin, though r²SCAN+rVV10 would lower the clean one's free energy at this smearing by 0.04 eV by making it magnetic, which is probably an artefact.", "slab": "The slab was cut from the bulk crystal, with 4 atomic layers. The lowest 2 are held at the bulk's places. The best arrangements from annealing with the learned potential PET-MAD-S were at most 0.01 eV lower in DFT. Its cell has 64 Mo and 32 N, and one adsorbate on one side, which is 0.69 per nm².", "search": "The learned potential PET-MAD with D3 and another learned potential proposed poses from 208 starts and 48 further moves. DFT took a few steps in 8 trials, and went on to relax 4. The search was for the whole molecule, and didn't look for its reactions, whose products may lie much lower. Starts were put in contact, so a barrier may lie between the gas and a structure here.", "known_errors": "Against 5 measured energies of small molecules on RuO₂, IrO₂ and TiN, r²SCAN+rVV10 failed our check. It missed them by 0.47 eV on average (41% of their mean), mostly binding too strongly. The other methods' errors in the energies were 31% in rev-vdW-DF2, 17% in vdW-DF2 and 36% in RPBE. Against the RPA on its own structures, on Cu, Ru, Mo and TiN, r²SCAN+rVV10 bound molecules more strongly by 0.42 eV on average (44%, in 38 cases), and atoms and radicals by 0.45 eV (12%, in 17). rev-vdW-DF2 did so by 21% and 13%. In 70 random cases, two searches that were at least as thorough as this one differed by over 0.05 eV in five (by up to 1.2 eV, or about 50%), and in a sixth only one of them found a minimum with the molecule whole. So a lower structure is missed in a few per cent or more. In 25 cases, 1.3 to 2 times the area moved the energy by 0.02 eV on average (1%), and 0.19 at most. On ten metallic faces two more held layers moved CO's and O's energies by 0.06 eV on average (2%), and by 0.13 at most.", "notes": ["The energies here count from a higher, metastable form."], "adsorption_energy_eV": {"r²SCAN+rVV10": -1.3, "rev-vdW-DF2": -1.24, "vdW-DF2": -1.07, "RPBE": -0.72}, "agreement": "The 4 functionals agree on the sign. They span 0.58 eV, or 45% of r²SCAN+rVV10's value.", "log10_of_the_desorption_rate_per_s": {"about": "Only an estimate, which takes the binding energy for the barrier. Its prefactor of 1e15 per second is assumed, and could be off by two or three powers of ten. Each 0.1 eV of error in the energy is about another, and r²SCAN+rVV10 mostly binds too strongly, so the true rate is probably higher, and may lie outside the range. A reaction may come first.", "150 °C": {"r²SCAN+rVV10": 0, "range_over_the_functionals": [0, 6]}, "300 °C": {"r²SCAN+rVV10": 4, "range_over_the_functionals": [4, 9]}}, "in_r²SCAN+rVV10": {"geometry": {"about": "A bond here is a distance within 0.4 Å of the sum of two covalent radii, or 0.3 Å with H.", "binding": "Its N is bonded to 1 Mo of the surface.", "bonds_to_the_surface": {"adsorbate N (which had bonds to 3 H) to surface Mo (which had 3 N among its neighbours)": {"ang": [2.27], "bond_index_ICOBI": [0.39]}}, "height_of_its_lowest_N_over_the_outermost_Mo_and_N_ang": 2.17, "its_most_changed_bonds_free_and_adsorbed_ang": {"N–H": [[1.013, 1.016], [1.013, 1.015], [1.013, 1.014]]}, "angles_free_and_adsorbed_deg": {"at its bonded N": [[106.4, 106.5, 106.5], [107.9, 108.0, 108.1]]}, "largest_move_in_the_slab_but_for_H_ang": {"N": 0.06}, "shortest_distance_to_its_periodic_images_ang": 10.41}, "parts_of_the_energy_eV": {"straining_the_slab": 0.1, "straining_the_adsorbate": 0.0, "joining_the_two_in_those_shapes": -1.4}, "rVV10's_term_within_the_whole_eV": -0.18, "bader_charges_e": {"net_on_the_adsorbate's_atoms": 0.07, "at_its_closest_bonds_before_and_after": {"adsorbate N (which had bonds to 3 H)": [-1.05, -1.12], "surface Mo (which had 3 N among its neighbours)": [0.94, 1.05]}}, "dipole_of_the_free_adsorbate_debye": 1.5, "work_function_clean_and_covered_eV": [3.79, 3.28], "d_band_centre_of_the_clean_site_from_the_fermi_level_eV": {"Mo": -0.35}, "vibrations": {"about": "Harmonic and unscaled. The slab is fixed. Modes against the surface are rough, and those under 100 cm⁻¹ aren't listed.", "free_per_cm": [3594, 3594, 3467, 1668, 1667, 1039], "adsorbed_per_cm": [3555, 3547, 3428, 1638, 1633, 1190, 586, 564, 345, 140, 102], "change_of_zero_point_energy_on_adsorption_eV": 0.11}, "other_relaxed_structures": [{"binding": "Its N is bonded to 1 Mo of the surface.", "closest_bonds": ["adsorbate N (which had bonds to 3 H) to surface Mo (which had 2 N among its neighbours), 2.27 Å"], "energy_from_the_same_zero_eV": -1.27}], "structure": {"about": "In Å, from the slab's nearest atom, with z along the outward normal.", "cell_ang": [[12.014, 0.0, 0.0], [0.0, 12.014, 0.0], [0.0, 0.0, 23.0]], "adsorbate": ["N 0.01 0.03 2.27", "H 0.74 0.67 2.59", "H -0.87 0.36 2.64", "H 0.20 -0.88 2.66"], "nearest_atoms_of_the_slab": ["Mo 0.00 0.00 0.00", "N 1.52 1.52 0.19", "N -1.51 -1.51 0.21", "Mo -0.01 -3.02 -0.15", "Mo -3.02 -0.01 -0.15", "Mo 3.02 0.02 -0.15", "Mo 0.01 3.02 -0.15", "Mo 3.04 3.04 -0.05", "Mo -2.99 3.00 -0.05", "N 0.00 0.01 -2.09"]}}, "as_the_other_functionals_relaxed_it": {"rev-vdW-DF2": {"lattice_longer_by_percent": 0.3, "bond_from_its_N_to_Mo_ang": 2.27}, "vdW-DF2": {"lattice_longer_by_percent": 2.9, "bond_from_its_N_to_Mo_ang": 2.34}, "RPBE": {"lattice_longer_by_percent": 1.0, "bond_from_its_N_to_Mo_ang": 2.33}}, "orbital_levels_from_the_vacuum_eV": {"about": "An empty level within 1.2 eV of the vacuum is left out.", "r²SCAN+rVV10": {"free_adsorbate": {"highest_filled": -6.49}}}, "runs_below": "They are those on the slab with its adsorbate, and any that ran out of memory. The references' had like inputs, and are left out with their warnings. The first steps were stopped after six on purpose, which the DFT code can call a failure.", "run_times": ["relaxations with a learned potential, and not DFT (100 atoms): 6 s on one shared H100.", "search for poses with the learned potential PET-MAD-S 1.6.0 and D3 (100 atoms): 1,198 s on 16 vCPUs (AMD EPYC).", "r²SCAN+rVV10 first steps from several poses in the DFT code, 2 runs (100 atoms): 1,217 to 1,605 s each on 8 vCPUs (AMD EPYC, Intel Xeon).", "r²SCAN+rVV10 relaxation, 3 runs (100 atoms): 132 to 170 s each on 8 vCPUs (AMD EPYC).", "r²SCAN+rVV10 forces at displaced structures, for vibrations, in the DFT code (100 atoms): 2,736 s on 8 vCPUs (AMD EPYC).", "r²SCAN+rVV10 single point, 4 runs (100 atoms): 324 to 491 s each on 16 vCPUs (AMD EPYC, Intel Xeon).", "rev-vdW-DF2 relaxation (100 atoms): 750 s on 8 vCPUs (AMD EPYC).", "rev-vdW-DF2 single point (100 atoms): 97 s on 16 vCPUs (AMD EPYC).", "vdW-DF2 relaxation (100 atoms): 679 s on 8 vCPUs (AMD EPYC).", "vdW-DF2 single point (100 atoms): 105 s on 16 vCPUs (AMD EPYC).", "RPBE relaxation (100 atoms): 579 s on 8 vCPUs (AMD EPYC).", "RPBE single point (100 atoms): 92 s on 16 vCPUs (AMD EPYC)."]}